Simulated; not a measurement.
{"formula": "NiTa2O6", "space_group": "P4_2/mnm", "property": "the electronic and static permittivities, Born charges and optical vibrations at Γ", "method": {"name": "the dielectric response, starting from the crystal as relaxed in r²SCAN+D3", "program": "our DFT code", "run_in": "PBEsol+U", "as_run": ["Perturbation theory here doesn't take r²SCAN+D3 with spin, so the crystal was relaxed again in PBEsol+U, with a U of 6.2 eV on Ni. Its cell is then 0.9% larger, and its gap on the k-mesh is 2.94 eV."], "in_general": "Perturbation theory gives the electronic permittivity and Born charges, without dispersion corrections. Where it can't take the ground state's functional, the crystal is relaxed in another. Harmonic vibrations give the ions' part. Against measurements, r²SCAN's electronic permittivity was typically 5% off (HSE06's 2%), at worst 31% high or 66% low, and the top frequency 3%. Across 120 crystals, r²SCAN's static permittivity was typically 4% off below 20, and 21% above. Our DFT code gives the electrons' response and force constants. A repeat uses VASP. Our own scripts take slopes where VASP gives only forces or Berry phases, impose symmetry and sum rules, find the modes, and apply Gonze and Lee's formulas.", "caveats": ["In our tests on other crystals, without a U, PBEsol's electronic permittivity was typically 10% above measurement, and more at narrow gaps."]}, "notes": ["Our DFT code calculated the response to a field and the vibrations at Γ by perturbation theory in PBEsol+U, for the relaxed crystal, in its magnetic order and averaged over that order's domains."], "values": {"electronic_permittivity": 5.66, "static_permittivity": 30.6, "refractive_index": 2.378, "birefringence": 0.113, "lowest_optical_vibration_at_Γ_in_cm⁻¹": 32, "highest_vibration_at_Γ_without_the_longitudinal_shift_in_cm⁻¹": 871, "highest_vibration_at_Γ_with_the_longitudinal_shift_in_cm⁻¹": 871}, "structure": {"cell": {"a": 4.715, "c": 9.073}, "sites": [["Ni", "2a", 0, 0, 0], ["Ta", "4e", 0, 0, 0.3313], ["O", "4f", 0.3087, 0.3087, 0], ["O", "8j", 0.2974, 0.2974, 0.3266]], "relaxed_in": "r²SCAN+D3", "starting_structure": "a measured one from the Crystallography Open Database"}, "notes_on_the_results": {"notes": ["Perturbation theory here doesn't take r²SCAN+D3 with spin, so the crystal was relaxed again in PBEsol+U, with a U of 6.2 eV on Ni. Its cell is then 0.9% larger, and its gap on the k-mesh is 2.94 eV. In our tests on other crystals, without a U, PBEsol's electronic permittivity was typically 10% above measurement, and more at narrow gaps.", "Electronic permittivity ε∞, with the ions held: 5.48 in the plane of a and b and 6.02 along c, with a mean of 5.66. Well below the gap and above the vibrations, the mean gives a refractive index of 2.378, and the birefringence is 0.113, with the higher index for a field along c.", "Born charges in e, as means over directions: Ni +2.33 (principal values +1.87, +2.54 and +2.59), Ta +7.35 (principal values +6.13, +7.89 and +8.04), O1 −2.69 (principal values −4.06, −2.81 and −1.19), O2 −2.92 (principal values −5.32, −2.20 and −1.24).", "Static permittivity, with the ions free and the cell held: 28.4 in the plane of a and b and 35.2 along c, with a mean of 30.6. Of the 25.0 that the ions add to the mean, 8.41 comes from the vibration at 278 cm⁻¹ (kinetic energy 73% O and 20% Ni), 6.61 from that at 235 cm⁻¹ (39% Ni, 35% O and 26% Ta) and 2.77 from that at 192 cm⁻¹ (61% Ni, 25% Ta and 14% O). The polar vibrations' mean frequency, weighted by what each adds and taken over inverse squares, is 256 cm⁻¹.", "Optical vibrations at Γ, without the longitudinal shift, run from 32 to 871 cm⁻¹, and number 51. The lowest one's kinetic energy is 99% Ta, and the highest one's 99% O. With the field that a long polar wave brings, the polar vibrations reach 859 cm⁻¹ at most, so the highest frequency is still the 871 of one that isn't polar."]}, "run_times": {"this_calculation": ["Our DFT code, PBEsol+U single point (36 atoms, 24 k-points, spin-polarised): 50 s on 4 vCPUs (AMD EPYC).", "Our DFT code, PBEsol+U single point (36 atoms, 90 k-points, spin-polarised): 30 s on 16 vCPUs (AMD EPYC).", "Our DFT code, PBEsol+U relaxation (36 atoms, 24 k-points, spin-polarised, 6 steps): 45 s on 16 vCPUs (AMD EPYC).", "Our DFT code, PBEsol+U single point with band energies, 2 runs (36 atoms, 90 k-points, spin-polarised): 50 s (bands at 15 k-points) and 3.1 min (bands at 55 k-points) on 16 vCPUs (AMD EPYC).", "Our DFT code, PBEsol+U DFPT Γ-point phonons, permittivity and Born charges with their ground state (36 atoms, 24 k-points, 96-point k-mesh for the field's response in a reduced basis, spin-polarised): 67 min on 16 vCPUs (AMD EPYC).", "Together these used 19 vCPU-hours."]}}